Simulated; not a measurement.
{"formula": "Li3CeY2S6", "space_group": "C2/m", "property": "Bader charges", "method": {"name": "r²SCAN, with Bader's analysis of the density", "program": "our DFT code", "known_error": "In our tests on over 100 crystals, our DFT code's and VASP's mean charges of an element differed by 0.01 e in the median, and by about 0.3 e at most, in perchlorates, where our DFT code's match a calculation with all the electrons."}, "notes": ["A Bader charge is not an oxidation state: in a salt it's usually smaller, and in an alloy it also counts how the atoms share the space.", "Our own script averages the atoms' charges, and gives any maximum of the density on a bond between two like atoms of a non-metal or metalloid to those atoms.", "The remaining notes are on the crystal's structure and ground state.", "r²SCAN leaves the 4f electron of trivalent Ce at the Fermi level, which can make an insulator a metal. A partly filled 4f shell has several states in r²SCAN, and a calculation can end in one that is up to 0.1 eV per atom above the lowest.", "Beside the open 4f shell of trivalent Ce, Eu or Yb, the gap in r²SCAN usually opens at the 4f levels, and was 4 to 8 times too narrow in our tests on five oxides.", "r²SCAN can choose the wrong magnetic order, or give one to a crystal that really has none."], "caution": "The crystal's structure or ground state is in some doubt; see the notes after the results.", "values": {"mean_charges_e": {"Li": 0.91, "Ce": 1.86, "Y": 2.02, "S": -1.44}, "mean_basin_volumes_Å3": {"Li": 4.0, "Ce": 19.6, "Y": 14.2, "S": 32.3}}, "structure": {"cell": {"a": 6.883, "b": 11.937, "c": 6.59, "beta": 110.19}, "sites": [["Li", "2a", 0, 0, 0], ["Li", "4g", 0, 0.3266, 0], ["Ce", "2d", 0, 0.5, 0.5], ["Y", "4h", 0, 0.1662, 0.5], ["S", "4i", 0.2397, 0, 0.7524], ["S", "8j", 0.2455, 0.1718, 0.2492]], "relaxed_in": "r²SCAN", "starting_structure": "a calculated one from the Alexandria database"}, "ground_state": {"method": "r²SCAN", "program": "our DFT code", "energy_above_hull_meV_per_atom": 17, "magnetic_order": "ferromagnetic", "kind_of_order_is_decided_in_this_method": false}, "notes_on_the_results": {"notes": ["The remaining notes are on the crystal's structure and ground state.", "The magnetic order is undecided, since the lowest states are too close to rank with confidence."]}, "run_times": {"this_property": ["Our DFT code, r²SCAN single point with Bader charges (12 atoms, 192 k-points, spin-polarised): 15 s on 16 vCPUs (AMD EPYC)."]}}